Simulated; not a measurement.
{"material": "amorphous SiO₂/largely crystalline HfO₂ with an oxide layer of 75% Tl and 25% Lu", "family": "dipole layers between amorphous silica and largely crystalline hafnia", "design": {"dopant": "Tl", "codopant": "Lu", "share": 25}, "added_cations_1e14_per_cm2": {"Lu": 1.81, "Tl": 5.44}, "method": "Learned potentials made this structure. NEP89 quenched the two films, and PET-MAD relaxed them, and then, with every mass set to 25 u, melted the middle of the stack at 5000 K, held it at 3200 K for 4.5 ps, cooled it to 1400 K in 9 ps and then to 100 K, and relaxed it. r²SCAN at 500 eV (PAW, Γ point, dipole correction) then relaxed it for up to 12 steps, towards 0.12 eV/Å. Atoms tagged 0 stayed where the potentials put them, and those tagged 2 moved as one body. The undoped stacks' and crystalline oxides' values were calculated beforehand in the DFT code, with the same PAW files. A threshold shift is the vacuum step of a blank, which is the same stack with a layer of HfO₂, less this stack's.", "check_against_measurements": "This method missed its check: for six elements, differences between mean shifts were 0.32 V off, where 0.25 was allowed and predicting no change gives 0.44. That supports a large change's direction, and not its size. The other quantities are unchecked. No measured shift was compared for Lu. No measured shift was compared for Tl.", "limits": "There is no silicon channel, gate metal or fixed charge, and the layer was put at the interface by hand. The potentials have no explicit long-range electrostatics. PET-MAD's energies favour large dipoles more than r²SCAN's do, so it probably exaggerates differences between layers. The slab's free faces can set its gap. The melt's height is fixed by an assumed volume for each oxide, which the added thickness mostly repeats.", "note": "This is one small glass. Its step scatters from glass to glass by 0.6 to 1.2 V, depending on the layer, so only the mean of many is a prediction. A state's shares are as the DFT code divides it among the atoms, and another division would give other shares.", "zero_of_the_shifts": "The blank only adds HfO₂ to HfO₂, which should shift nothing, yet its vacuum step lies 0.26 ± 0.05 V from that of the stack with no layer, for an unknown cause. So the zero of these shifts is unsure by about that much, and those from the blank were mostly more negative than the measured ones.", "threshold_shift_of_all_cells_V": {"mean": -0.872, "standard_error": 0.071, "cells": 125, "mean_from_the_stack_with_no_layer": -0.607}, "r2SCAN": {"vacuum_step_hafnia_less_silica_eV": 0.648, "slab_gap_eV": 2.869, "highest_filled_state_shares": {"Si": 0.0, "O": 0.88, "Hf": 0.03, "Lu": 0.01, "Tl": 0.08}, "lowest_empty_state_shares": {"Si": 0.08, "O": 0.41, "Hf": 0.0, "Lu": 0.0, "Tl": 0.5}, "threshold_shift_V": -2.514, "largest_force_left_eV_per_angstrom": 0.059, "dopants": {"Lu": {"effective_coordination_number": 5.98, "oxygen_bond_angstrom": 2.233, "share_of_its_oxygens_on_Si": 0.25, "share_of_its_oxygens_on_Hf": 0.83}, "Tl": {"effective_coordination_number": 3.19, "oxygen_bond_angstrom": 2.59, "share_of_its_oxygens_on_Si": 0.55, "share_of_its_oxygens_on_Hf": 0.6}}, "Si_O_Si_bridges": 43, "oxygens_on_one_Si": 10, "O_O_bonds": 0}, "structure_from_the_learned_potentials": {"cell_angstrom": [10.5, 10.5, 29.0], "elements": "Si O O O O Si O Si O O O O O O O O Si O O O O Si Si O Si Si Si Si O O O O O O O O O Si O O O Si Si O O O Si O Si Si Si Si O O Si O O O O O O O Si Si O O Si Si O Si O O O O O O O Hf O O O O O O Hf Hf Hf Hf Hf Hf Hf O O Hf Hf Hf Hf Hf Hf Hf Hf Hf Hf O O O O O Hf O O O Hf O O Hf O O O O O O O O O O O O O Hf O O Hf O O O O O Hf O O O O O O O Lu Tl Tl Tl Tl O O O O Lu Tl Tl", "tags": "00000110011001011111111110001000100000011011111001110100100101001111111022111212111212111222212111111221221221112122111222122212221122221112211211111111111111", "positions_angstrom": [[9.438, 1.567, 7.313], [3.667, 6.087, 7.473], [10.252, 8.343, 5.693], [7.912, 2.169, 7.466], [0.241, 3.894, 8.594], [9.882, 7.611, 12.339], [7.461, 3.078, 13.913], [0.986, 3.529, 7.221], [6.335, 0.138, 7.228], [7.462, 6.992, 10.097], [3.94, 9.952, 15.48], [3.45, 8.221, 8.996], [4.907, 9.695, 5.336], [1.565, 1.981, 10.757], [9.073, 8.654, 8.192], [1.762, 4.086, 12.21], [0.289, 4.79, 12.299], [6.388, 1.909, 11.81], [9.917, 4.547, 10.945], [7.548, 3.078, 18.243], [2.962, 1.93, 13.194], [8.262, 6.988, 14.834], [8.629, 3.973, 14.608], [9.791, 7.958, 10.749], [9.546, 4.706, 9.375], [6.342, 1.71, 7.583], [2.511, 9.424, 8.406], [1.383, 8.343, 5.896], [10.117, 9.121, 12.94], [2.467, 2.821, 7.344], [5.47, 8.047, 7.276], [5.261, 2.635, 6.767], [7.869, 5.393, 14.981], [9.355, 0.16, 6.533], [1.267, 4.969, 6.547], [10.402, 2.577, 6.457], [9.43, 6.233, 8.933], [3.481, 10.419, 5.748], [10.253, 1.352, 8.707], [1.744, 10.24, 9.541], [5.412, 6.183, 9.148], [2.72, 5.62, 6.226], [7.146, 1.61, 13.289], [6.092, 4.389, 10.792], [5.925, 2.055, 9.204], [9.333, 7.309, 16.01], [2.594, 2.692, 11.817], [7.583, 8.795, 5.948], [6.082, 9.27, 6.412], [5.617, 2.817, 10.68], [3.728, 8.739, 16.575], [8.887, 7.599, 9.471], [2.229, 6.995, 5.462], [10.077, 0.339, 11.012], [9.071, 9.065, 6.604], [2.196, 9.582, 5.178], [0.542, 6.435, 12.457], [1.453, 8.596, 7.502], [3.56, 4.339, 5.56], [7.15, 8.15, 14.957], [3.37, 10.364, 7.388], [7.795, 9.526, 11.624], [4.518, 7.212, 8.285], [3.714, 2.834, 6.247], [7.914, 4.452, 9.168], [8.684, 7.002, 13.223], [9.121, 10.242, 12.159], [6.754, 5.499, 9.782], [6.23, 0.595, 14.157], [0.661, 0.886, 9.988], [4.008, 2.873, 10.984], [3.457, 1.497, 5.317], [0.259, 9.868, 21.796], [3.763, 2.094, 22.004], [0.224, 6.19, 18.326], [2.055, 5.911, 19.966], [7.459, 8.651, 17.98], [7.262, 0.622, 23.385], [2.009, 8.648, 20.162], [7.258, 9.867, 21.798], [7.918, 6.277, 18.88], [3.94, 1.239, 18.719], [0.333, 8.781, 18.111], [5.51, 7.028, 23.816], [7.186, 4.547, 19.66], [3.761, 0.62, 23.383], [3.71, 1.434, 15.047], [9.223, 7.548, 18.028], [1.956, 7.406, 18.555], [2.01, 8.459, 22.28], [9.011, 3.212, 22.3], [9.009, 4.586, 23.769], [2.012, 1.772, 23.82], [0.415, 4.635, 19.706], [5.511, 8.458, 22.28], [0.159, 10.179, 19.608], [2.1, 2.154, 18.422], [7.346, 9.981, 19.57], [5.892, 7.11, 18.553], [3.911, 4.97, 19.672], [3.599, 10.101, 19.73], [7.26, 5.878, 23.395], [3.76, 5.879, 23.394], [5.62, 6.058, 20.256], [9.01, 7.027, 23.815], [5.509, 9.833, 23.747], [8.911, 0.786, 19.478], [2.008, 4.586, 23.769], [5.511, 3.21, 22.301], [2.599, 7.641, 16.183], [3.85, 6.722, 18.488], [3.439, 3.768, 18.094], [0.26, 5.878, 23.393], [5.466, 3.416, 20.14], [3.758, 4.618, 21.815], [0.261, 0.622, 23.383], [9.051, 8.706, 20.062], [2.328, 1.918, 16.287], [8.593, 0.559, 16.442], [0.259, 4.62, 21.814], [5.51, 4.586, 23.769], [7.261, 4.62, 21.814], [5.235, 8.235, 16.845], [0.261, 2.096, 22.005], [9.013, 9.831, 23.748], [2.009, 7.028, 23.814], [5.484, 8.907, 19.98], [3.76, 7.342, 21.998], [0.259, 7.341, 21.997], [9.011, 8.457, 22.28], [9.072, 3.858, 20.212], [0.429, 0.923, 17.956], [2.012, 3.21, 22.3], [9.011, 1.77, 23.822], [7.26, 7.341, 21.997], [7.262, 2.096, 22.006], [0.366, 3.413, 18.1], [6.381, 0.518, 18.166], [9.165, 2.062, 17.614], [5.513, 1.771, 23.822], [2.011, 9.833, 23.749], [1.971, 3.365, 20.185], [5.8, 5.087, 17.967], [3.756, 9.867, 21.795], [3.088, 9.265, 17.976], [8.659, 0.973, 13.104], [5.441, 2.571, 17.987], [1.193, 4.492, 15.989], [4.859, 5.11, 15.722], [5.971, 9.907, 10.185], [0.366, 10.198, 15.745], [9.306, 3.284, 15.881], [9.885, 4.284, 13.545], [1.886, 0.698, 19.983], [5.092, 2.468, 15.882], [6.772, 10.004, 16.24], [5.894, 8.653, 13.069], [2.48, 8.076, 13.772]]}, "structure_after_r2SCAN": {"cell_angstrom": [10.5, 10.5, 29.0], "elements": "Si O O O O Si O Si O O O O O O O O Si O O O O Si Si O Si Si Si Si O O O O O O O O O Si O O O Si Si O O O Si O Si Si Si Si O O Si O O O O O O O Si Si O O Si Si O Si O O O O O O O Hf O O O O O O Hf Hf Hf Hf Hf Hf Hf O O Hf Hf Hf Hf Hf Hf Hf Hf Hf Hf O O O O O Hf O O O Hf O O Hf O O O O O O O O O O O O O Hf O O Hf O O O O O Hf O O O O O O O Lu Tl Tl Tl Tl O O O O Lu Tl Tl", "tags": "00000110011001011111111110001000100000011011111001110100100101001111111022111212111212111222212111111221221221112122111222122212221122221112211211111111111111", "positions_angstrom": [[9.438, 1.567, 7.313], [3.667, 6.087, 7.473], [10.252, 8.343, 5.693], [7.912, 2.169, 7.466], [0.241, 3.894, 8.594], [9.846, 7.648, 12.265], [7.435, 3.154, 13.776], [0.986, 3.529, 7.221], [6.335, 0.138, 7.228], [7.468, 7.004, 10.085], [3.809, 10.097, 15.213], [3.45, 8.221, 8.996], [4.907, 9.695, 5.336], [1.595, 2.082, 10.598], [9.073, 8.654, 8.192], [1.739, 4.174, 12.08], [0.261, 4.852, 12.223], [6.313, 1.933, 11.746], [9.858, 4.554, 10.903], [7.561, 3.264, 18.033], [2.966, 2.015, 13.008], [8.232, 7.053, 14.663], [8.581, 4.064, 14.483], [9.833, 8.007, 10.681], [9.52, 4.703, 9.339], [6.342, 1.71, 7.583], [2.511, 9.424, 8.406], [1.383, 8.343, 5.896], [10.005, 9.144, 12.907], [2.467, 2.821, 7.344], [5.47, 8.047, 7.276], [5.261, 2.635, 6.767], [7.808, 5.474, 14.837], [9.355, 0.16, 6.533], [1.267, 4.969, 6.547], [10.402, 2.577, 6.457], [9.43, 6.233, 8.933], [3.481, 10.419, 5.748], [10.253, 1.352, 8.707], [1.765, 10.258, 9.53], [5.414, 6.187, 9.139], [2.72, 5.62, 6.226], [7.116, 1.675, 13.203], [6.146, 4.424, 10.792], [5.927, 2.091, 9.174], [9.361, 7.387, 15.768], [2.587, 2.811, 11.67], [7.583, 8.795, 5.948], [6.082, 9.27, 6.412], [5.603, 2.884, 10.63], [3.71, 8.911, 16.346], [8.886, 7.607, 9.461], [2.229, 6.995, 5.462], [10.187, 0.383, 11.056], [9.071, 9.065, 6.604], [2.196, 9.582, 5.178], [0.511, 6.485, 12.39], [1.453, 8.596, 7.502], [3.56, 4.339, 5.56], [7.158, 8.245, 14.794], [3.37, 10.364, 7.388], [7.812, 9.604, 11.401], [4.518, 7.212, 8.285], [3.714, 2.834, 6.247], [7.888, 4.477, 9.081], [8.597, 7.012, 13.036], [9.092, 10.281, 12.068], [6.769, 5.523, 9.763], [6.221, 0.644, 14.056], [0.693, 0.917, 9.967], [3.994, 3.021, 10.837], [3.457, 1.497, 5.317], [0.295, 10.097, 21.548], [3.799, 2.323, 21.756], [0.234, 6.383, 18.11], [2.08, 6.127, 19.727], [7.496, 8.84, 17.746], [7.298, 0.851, 23.136], [2.028, 8.871, 19.906], [7.294, 10.097, 21.549], [7.936, 6.473, 18.619], [3.966, 1.413, 18.42], [0.354, 8.973, 17.844], [5.546, 7.258, 23.567], [7.222, 4.756, 19.419], [3.797, 0.849, 23.135], [3.668, 1.593, 14.874], [9.252, 7.731, 17.783], [1.974, 7.596, 18.311], [2.046, 8.688, 22.032], [9.047, 3.441, 22.052], [9.045, 4.815, 23.521], [2.048, 2.001, 23.572], [0.443, 4.841, 19.474], [5.547, 8.688, 22.032], [0.227, 10.358, 19.378], [2.133, 2.356, 18.209], [7.397, 10.168, 19.353], [5.915, 7.302, 18.305], [3.924, 5.18, 19.437], [3.635, 10.299, 19.483], [7.296, 6.107, 23.146], [3.796, 6.108, 23.146], [5.647, 6.263, 19.997], [9.046, 7.256, 23.567], [5.545, 10.062, 23.499], [8.962, 0.97, 19.274], [2.044, 4.815, 23.521], [5.548, 3.44, 22.053], [2.607, 7.774, 15.985], [3.88, 6.922, 18.243], [3.467, 3.98, 17.831], [0.296, 6.107, 23.145], [5.484, 3.633, 19.881], [3.794, 4.848, 21.567], [0.297, 0.851, 23.135], [9.095, 8.895, 19.812], [2.282, 2.15, 16.052], [8.66, 0.717, 16.265], [0.295, 4.849, 21.565], [5.546, 4.816, 23.52], [7.297, 4.849, 21.566], [5.238, 8.481, 16.61], [0.297, 2.326, 21.756], [9.049, 10.06, 23.5], [2.045, 7.257, 23.565], [5.52, 9.121, 19.736], [3.797, 7.571, 21.75], [0.295, 7.57, 21.748], [9.047, 8.686, 22.032], [9.104, 4.058, 19.96], [0.484, 1.107, 17.744], [2.048, 3.44, 22.052], [9.047, 2.0, 23.574], [7.296, 7.57, 21.749], [7.298, 2.325, 21.758], [0.384, 3.596, 17.885], [6.435, 0.722, 17.956], [9.19, 2.238, 17.475], [5.549, 2.0, 23.574], [2.047, 10.062, 23.5], [2.022, 3.593, 19.933], [5.837, 5.287, 17.691], [3.792, 10.096, 21.547], [3.082, 9.462, 17.734], [8.606, 1.021, 12.983], [5.47, 2.778, 17.753], [1.174, 4.68, 15.788], [4.723, 5.267, 15.558], [5.845, 9.988, 10.244], [0.383, 10.471, 15.551], [9.284, 3.408, 15.744], [9.853, 4.34, 13.445], [1.941, 0.912, 19.759], [5.071, 2.629, 15.647], [6.827, 10.179, 16.078], [5.77, 8.698, 13.058], [2.305, 8.344, 13.628]]}, "run_times": ["melt and quench of 2 cells with the learned potential PET-MAD, 64 runs (158 atoms): 1,978 to 5,809 s each on 4 vCPUs (AMD EPYC, Intel Xeon).", "r²SCAN relaxation, 126 runs (158 atoms): 113 to 1,008 s each on 16 vCPUs (AMD EPYC, Intel Xeon).", "HSE06 single point, 3 runs (158 atoms): 393 to 486 s each on 16 vCPUs (AMD EPYC)."]}